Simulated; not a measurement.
{"formula": "Na2In2B2P4O16(OH)2", "space_group": "P2_1/c", "property": "spin–orbit splittings at the band edges", "method": {"name": "r²SCAN with spin–orbit coupling", "program": "dft", "known_error": "In our tests on 11 semiconductors with no atom heavier than tellurium, r²SCAN's split-off energies were typically 5% under the measured ones (in Carrier and Wei, arXiv:cond-mat/0403409), while its gaps are usually too narrow, and its spin splittings have had only one test against measurement (Sakano et al., arXiv:1205.3005)."}, "notes": ["The bands, and so the gap, were made self-consistent with spin–orbit coupling, with no atom moved.", "The crystal has an inversion, which with time reversal keeps every level twofold, so no band's spins are split.", "The remaining notes are on the crystal's structure and ground state.", "The gap in r²SCAN is typically 20 to 30% too narrow, by our tests."], "caution": "The crystal's structure or ground state is in some doubt; see the notes after the results.", "structure": {"cell": {"a": 5.184, "b": 16.822, "c": 8.98, "beta": 121.25}, "sites": [["Na", "4e", 0.0221, 0.1618, 0.1641], ["In", "4e", 0.4771, 0.6598, 0.7992], ["H", "4e", 0.2708, 0.0289, 0.5205], ["B", "4e", 0.3516, 0.5242, 0.2432], ["P", "4e", 0.2328, 0.6689, 0.078], ["P", "4e", 0.2609, 0.0873, 0.9326], ["O", "4e", 0.0164, 0.6357, 0.6197], ["O", "4e", 0.0588, 0.1993, 0.5795], ["O", "4e", 0.1485, 0.5861, 0.1248], ["O", "4e", 0.1777, 0.0132, 0.8116], ["O", "4e", 0.3432, 0.7199, 0.2405], ["O", "4e", 0.3621, 0.0572, 0.1199], ["O", "4e", 0.4229, 0.0318, 0.6431], ["O", "4e", 0.4852, 0.6329, 0.5665], ["O", "4e", 0.4869, 0.6587, 0.0397]], "relaxed_in": "r²SCAN", "starting_structure": "a calculated one from the Materials Project"}, "values": {"r²SCAN_gap_without_the_coupling_eV": 5.18, "r²SCAN_gap_with_the_coupling_eV": 5.18, "valence_top_at": "Γ", "conduction_bottom_at": "Γ", "valence_spin_splitting_meV": 0, "valence_spin_splitting_coefficient_α_eV_Å": 0, "conduction_spin_splitting_meV": 0, "conduction_spin_splitting_coefficient_α_eV_Å": 0}, "ground_state": {"method": "r²SCAN", "program": "dft", "energy_above_hull_meV_per_atom": 0, "magnetic_order": "none"}, "notes_on_the_results": {"notes": ["Without the coupling, neither edge is a threefold level that lies clear of the other bands, so no split-off energy is given.", "The remaining notes are on the crystal's structure and ground state.", "Learned potentials relaxed some other structures of this formula and put them higher, and DFT didn't calculate them, so one may still be lower."]}, "run_times": {"this_property": ["r²SCAN+SOC single point with band energies (60 atoms, 18 k-points, with a search for the band edges over many further k-points): 79 s on 16 vCPUs (Intel Xeon)."]}}